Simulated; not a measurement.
{"formula": "Si3N4", "crystal": "β-Si3N4", "space_group": "P6_3/m", "property": "how much a point defect lowers the lattice thermal conductivity", "of": {"defect": "a vacancy on N's site", "site": "6h (0.3303, 0.299, 0.25)", "charge": 3, "unpaired_electrons": 0, "masses_amu": {"N": 14.0}, "1e20_per_cm3_as_percent_of_the_atoms": 0.1}, "method": {"programs": "VASP 6.6.1, with our own scripts for the relaxations and force constants", "steps": ["The defect was relaxed in r²SCAN from only 3 starting structures, and the lowest was kept, so a lower structure may have been missed. Its charge and spin were chosen to give a closed shell, and we haven't checked that this charge is the stable one at any Fermi level.", "The aim was to relax it in r²SCAN in supercells of 84 and 210 sites, and in HSE06 and PBEsol in 84, in a uniform background charge, and to take its force constants from moving the nearby atoms by ±0.02 Å, for its scattering of phonons. The runs have a cutoff of 420 eV and one k-point, away from Γ."], "sites_in_the_supercells": {"small": 84, "large": 210}}, "no_result": "Relaxed in r²SCAN, in the small supercell, its highest filled level lies only 0.02 eV below the lowest empty one of that spin. Its vibrations would then mix those levels, which force constants don't describe.", "structure": {"host": {"cell_in_Å": {"r²SCAN": {"a": 7.605, "c": 2.906}, "HSE06": {"a": 7.598, "c": 2.902}, "PBEsol": {"a": 7.626, "c": 2.911}}, "sites_in_r²SCAN": [["Si", "6h", 0.1754, 0.406, 0.25], ["N", "2c", 0.3333, 0.6667, 0.25], ["N", "6h", 0.3303, 0.299, 0.25]], "starting_structure": "a measured one from the Crystallography Open Database"}}, "notes": ["VASP prints its BRMIX warning once in a charged cell's first, rough run, since that starts from neutral atoms' density. That one is harmless."], "run_times": ["r²SCAN relaxation in VASP, 3 runs (83 atoms): 699 to 977 s each on 16 vCPUs (AMD EPYC, Intel Xeon)."]}